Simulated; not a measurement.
{"formula": "Sc3TiP4", "space_group": "Cmmm", "property": "electric field gradients and quadrupole couplings", "method": {"name": "r²SCAN", "program": "dft", "known_error": "In our tests on 74 crystals, 83 quadrupole couplings of various elements lay typically 10% from the measured ones, and within 25% four times in five, though small ones can be far off."}, "notes": ["The gradients are for atoms at rest. Vzz is the tensor's principal value of largest size. A coupling is the size of eQVzz/h, for the isotope's tabulated quadrupole moment Q (Stone, IAEA, INDC(NDS)-0833, 2021). A site's number counts its element's sites in the structure's order."], "caution": "Some of these results are doubtful; see the notes after them.", "values": {"sites": {"Sc1": {"Vzz_1e21_V_per_m2": 0.38, "asymmetry": 0.64, "Vzz_axis": "along a", "isotope": "45Sc", "quadrupole_coupling_size_MHz": 2.0, "highest_NQR_line_MHz": 0.411}, "Sc2": {"Vzz_1e21_V_per_m2": 0.44, "asymmetry": 0.63, "Vzz_axis": "at 31° to its shortest bond (to P)", "isotope": "45Sc", "quadrupole_coupling_size_MHz": 2.33, "highest_NQR_line_MHz": 0.478}, "Ti": {"Vzz_1e21_V_per_m2": 0.66, "asymmetry": 0.3, "isotope": "49Ti", "quadrupole_coupling_size_MHz": 3.97, "highest_NQR_line_MHz": 0.843}, "P1": {"Vzz_1e21_V_per_m2": -1.24, "asymmetry": 0.11}, "P2": {"Vzz_1e21_V_per_m2": 1.25, "asymmetry": 0.13}}}, "structure": {"cell": {"a": 7.405, "b": 10.439, "c": 3.688}, "sites": [["Sc", "2a", 0, 0, 0], ["Sc", "4f", 0.25, 0.25, 0.5], ["Ti", "2b", 0.5, 0, 0], ["P", "4h", 0.2603, 0, 0.5], ["P", "4i", 0, 0.2553, 0]], "relaxed_in": "r²SCAN", "starting_structure": "a calculated one from the Alexandria database"}, "ground_state": {"method": "r²SCAN", "program": "dft", "energy_above_hull_meV_per_atom": 32, "magnetic_order": "none"}, "notes_on_the_results": {"notes": ["At Ti, P1 and P2, a coarser mesh of k-points may change the gradient by up to a quarter, or by 0.04 × 10²¹ V/m² where it is small."]}, "run_times": {"this_property": ["r²SCAN single point with electric field gradients, 2 runs (8 atoms): 7 s (1,296 k-points) and 18 s (2,662 k-points) on 16 vCPUs (AMD EPYC)."]}}